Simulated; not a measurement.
{"formula": "MgInGaS4", "space_group": "I-4", "property": "refractive index and optical absorption", "method": {"name": "r²SCAN by independent particles, moved to HSE06's gap, without excitons, local fields, phonons or spin–orbit coupling", "program": "dft", "known_error": "In our tests on 54 crystals with direct gaps over 1.2 eV, it missed the refractive index measured below the gap by 3% on average, while Abbe numbers were about a quarter too high, and absorption near the edge was often only half the measured."}, "notes": ["The onsets share the error of HSE06's gap. In our tests on 150 semiconductors to which it gave 1 to 4 eV, HSE06 missed the measured gap by 0.3 eV on average, and was up to about 1 eV too narrow in ionic ones.", "The remaining notes are on the crystal's structure and ground state.", "The gap in r²SCAN is typically 20 to 30% too narrow, by our tests."], "structure": {"cell": {"a": 5.486, "c": 10.979}, "sites": [["Mg", "2a", 0, 0, 0], ["In", "2c", 0, 0.5, 0.25], ["Ga", "2b", 0, 0, 0.5], ["S", "8g", 0.2222, 0.251, 0.6242]], "relaxed_in": "r²SCAN", "starting_structure": "a calculated one, made by putting other elements into a structure from the Materials Project or the Crystallography Open Database and relaxing it with the learned potential PET-OMat"}, "values": {"refractive_index_at_long_wavelengths": 2.24, "electronic_permittivity": 5.0, "refractive_index_at_589_nm": 2.34, "refractive_index_at_589_nm_by_polarisation": {"across c": 2.34, "along c": 2.35}, "birefringence_at_long_wavelengths": 0.009, "birefringence_at_589_nm": 0.01, "abbe_number": 16, "onset_of_direct_absorption_at_1_per_μm_eV": 3.36, "onset_above_band_gap_eV": 0.03, "onset_of_direct_absorption_at_10_per_μm_eV": 4.06, "direct_absorption_at_589_nm_per_μm": 0, "efficiency_of_an_ideal_solar_cell_0.5_μm_thick_by_direct_absorption_percent": 1.9}, "ground_state": {"method": "r²SCAN", "program": "dft", "energy_above_hull_meV_per_atom": 28, "magnetic_order": "none"}, "notes_on_the_results": {"notes": ["Every transition is moved up by 0.55 eV, which makes the least direct gap 3.34 eV, as in HSE06. That is also its band gap.", "The transition across r²SCAN's least direct gap, at Γ, is allowed: its Kane energy 2|p|²/m is 5.77 eV, as a mean over polarisations (8.6 across c and 0.00 along c). That is summed over the 2 transitions within about 0.03 eV of the lowest. Another strong transition lies only 0.06 eV higher, and isn't counted.", "The polarisations' onsets lie close together: their spread, from where one reaches 1 per μm to where all do, is 0.05 eV.", "Up to 10 eV, the mean ε₂, smoothed, has peaks of 4.6 at 4.7 eV and 7.9 at 6.7 eV."]}, "run_times": {"this_property": ["HSE06 single point with band energies (7 atoms, 75 k-points, bands at 4 k-points): 25 s on 16 vCPUs (AMD EPYC).", "r²SCAN single point with independent-particle optics, 2 runs (7 atoms, 5×5×5 k-mesh): 10 s (1 k-point for the optics, 15 empty bands) and 80 s (32 empty bands) on 4 vCPUs (AMD EPYC).", "Together these used 13 vCPU-minutes."]}}